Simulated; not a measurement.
{"formula": "V2Pd8Si", "space_group": "Immm", "property": "electric field gradients and quadrupole couplings", "method": {"name": "r²SCAN", "program": "our DFT code", "known_error": "In our tests on 74 crystals, none a known magnet or with a U, 83 quadrupole couplings lay typically 10% from the measured ones, but small ones can be far off, and in four salts with nearly degenerate d orbitals Fe's Mössbauer splittings were mostly 1.6 to 3 times too large."}, "notes": ["The gradients are for atoms at rest. Vzz is the tensor's principal value of largest size. A coupling is the size of eQVzz/h, for the isotope's tabulated quadrupole moment Q (Stone, IAEA, INDC(NDS)-0833, 2021). A site's number counts its element's sites in the structure's order.", "The gradients are those of the magnetic state, whose order, uneven filling of the orbitals or slight distortion can give a site a gradient or an asymmetry that the structure's symmetry forbids. Where it makes a site's atoms differ, the largest is given. An NQR line leaves out the hyperfine field of that order, which would split it.", "The remaining notes are on the crystal's structure and ground state.", "r²SCAN can give a metal moments that are too large, or that the real one lacks, and can choose the wrong order."], "caution": "Some of these results are doubtful; see the notes after them.", "values": {"sites": {"V": {"Vzz_1e21_V_per_m2": -1.85, "asymmetry": 0.46, "Vzz_axis": "along a", "isotope": "51V", "quadrupole_coupling_size_MHz": 2.33, "highest_NQR_line_MHz": 0.489}, "Pd1": {"Vzz_1e21_V_per_m2": -1.07, "asymmetry": 0.31, "isotope": "105Pd", "quadrupole_coupling_size_MHz": 17.1, "highest_NQR_line_MHz": 5.03}, "Pd2": {"Vzz_1e21_V_per_m2": 4.02, "asymmetry": 0.32, "isotope": "105Pd", "quadrupole_coupling_size_MHz": 64.1, "highest_NQR_line_MHz": 18.9}, "Pd3": {"Vzz_1e21_V_per_m2": 3.3, "asymmetry": 0.18, "isotope": "105Pd", "quadrupole_coupling_size_MHz": 52.6, "highest_NQR_line_MHz": 15.7}, "Si": {"Vzz_1e21_V_per_m2": 3.58, "asymmetry": 0.52}}}, "structure": {"cell": {"a": 4.409, "b": 5.578, "c": 13.241}, "sites": [["V", "4i", 0, 0, 0.1908], ["Pd", "4g", 0, 0.2463, 0], ["Pd", "4j", 0.5, 0, 0.3133], ["Pd", "8l", 0, 0.2614, 0.3647], ["Si", "2c", 0.5, 0.5, 0]], "relaxed_in": "r²SCAN", "starting_structure": "a calculated one from the Alexandria database"}, "ground_state": {"method": "r²SCAN", "program": "our DFT code", "energy_above_hull_meV_per_atom": 59, "magnetic_order": "antiferromagnetic"}, "notes_on_the_results": {"notes": ["At V, a coarser mesh of k-points changes the gradient by 5%.", "By Löwdin's projections, V's d orbitals hold 3.69 electrons, and dxy + dx²−y² − (dxz + dyz)/2 − dz² is −0.05, with z along the axis of Vzz. These counts move charge from anions to cations, so they compare only between sites with like neighbours, and to about 0.03 electron. A positive imbalance makes Vzz more positive, but uneven p orbitals, which aren't counted, often outweigh it.", "The gradient at Pd1, Pd2 and Pd3 is what is left of large parts that cancel. In our repeats of gradients over 0.3 × 10²¹ V/m² that passed our other checks, our DFT code's and VASP's sizes differed by over a quarter at 3 of 36 sites of Pd and 12 of 55 of Pt.", "At Pd1, Pd2, Pd3 and Si, a coarser mesh of k-points may change the gradient by up to a quarter, or by 0.04 × 10²¹ V/m² where it is small."]}, "run_times": {"this_property": ["Our DFT code, r²SCAN single point with electric field gradients, 2 runs (22 atoms, spin-polarised): 4.2 min (270 k-points) and 6.3 min (576 k-points) on 16 vCPUs (Intel Xeon).", "Our DFT code, r²SCAN single point (22 atoms, 270 k-points, spin-polarised): 3.5 min on 16 vCPUs (Intel Xeon).", "Together these used 3.7 vCPU-hours."]}}